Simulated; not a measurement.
{"title": "The residual resistivity of NiAl (CsCl type) with Mo on sites of Ni, 2.8 for each 100 of all its sites, which is 6% of its Ni sites", "composition, at.%": {"Ni": 47.2, "Al": 50.0, "Mo": 2.8}, "the perfect crystal": "NiAl (CsCl type), Pm-3m (221)", "series": ["The residual resistivity of NiAl (CsCl type) with Mo on sites of Ni", "The residual resistivity of NiAl (CsCl type) with defects, about 3 for each 100 of all the crystal's sites", "The residual resistivity of aluminides with Mo on sites of the other element, about 3 for each 100 of all the crystal's sites"], "method": "The Kubo–Greenwood formula, summed by our own script on the levels and velocities of plane-wave PAW DFT in VASP 6.6.1, in r²SCAN, PBEsol and LDA, all on structures that PBEsol relaxed at 400 eV on 2×2×2 k-points. Each method has one self-consistent run on each cell, on 8 other inequivalent k-points, at 400 eV, with a Gaussian smearing of 0.1 eV and the PBE PAW datasets Al, Ni and Mo. These cells have no spin, since PBEsol, begun with parallel moments, had kept none over 0.15 μB by the end of its relaxation, though its iterations can lose weak ones. A periodic cell conducts perfectly by itself, so each one's conductivity, as a mean over directions, was summed with an added scattering rate η of 0.1 to 0.5 eV (a Lorentzian's half width), and fitted to 1/(ρ + aη) + cη. The result is the cells' mean ρ, and the extrapolation is our own. The atoms are at rest, so it leaves out phonons, as well as grain boundaries, surfaces, spin–orbit coupling and localisation beyond the cell.", "structures found by": "Three supercells of different shapes each had 106 Ni and 106 Al sites. In each, 6 random Ni atoms were replaced by Mo. Each cell was shaken and relaxed on the learned potential PET-MAD, and PBEsol then relaxed its atoms and its cell. The disorder is frozen in, and wasn't annealed. We didn't calculate whether the crystal would hold so much, or would hold it in this form, so a real film may instead have other defects, clusters or a second phase.", "our tests": "We compared about 680 of our results with about 3 defects for each 100 sites, in PBEsol, with the dilute limit by another method and program, which they needn't match exactly. In hosts with ample carriers, about 530 defects with no spin gave a median of 0.99 times that limit, with four fifths between 0.78 and 1.22 times, and all between 0.3 and 2.5. Another 70 weak scatterers, whose limit is under 5 µΩ·cm, gave 0.8 to 2.3 times, and 34 that were run with spin 0.2 to 1.9. In semimetals and other hosts with few carriers, 46 gave 0.1 to 3.3 times. That leaves out the cases that we call unresolved and ten whose guests lay in another place, and no larger amount was compared. The functionals share these errors, so their spread is no bound on them.", "lab check": "This method narrowly passed its lab check on crystals. r²SCAN (or PBEsol, for three with moments) was off by a factor of 1.32 on average, where our limit for passing is 1.35, against the measured residual resistivities of 21 crystals with 2 to 26% of vacancies or solutes. It gave 0.6 to 1.3 times the measured value, but 3.5 times for one nitride whose perfect crystal is unstable. It put in the right order all ten pairs that differ only in amount, and whose measured values differ by over 20%. None had interstitials or exchanged atoms, and none was of NiAl, TiN, Ru, Mo, Rh or Ir.", "results": {"r²SCAN": {"the residual resistivity, in µΩ·cm": 34.2, "the same from each cell alone, µΩ·cm": [35.0, 29.7, 38.1], "the same from η of 0.2 to 0.6 eV, µΩ·cm": 35.5, "the same for the perfect crystal, which should give zero, µΩ·cm": 0.3, "states at the Fermi level, per eV and atom": 0.42, "the perfect crystal's states there": 0.38}, "PBEsol": {"the residual resistivity, in µΩ·cm": 35.4, "the same from each cell alone, µΩ·cm": [36.1, 30.9, 39.3], "the same from η of 0.2 to 0.6 eV, µΩ·cm": 36.6, "the same for the perfect crystal, which should give zero, µΩ·cm": 0.3, "states at the Fermi level, per eV and atom": 0.43, "the perfect crystal's states there": 0.39}, "LDA": {"the residual resistivity, in µΩ·cm": 35.7, "the same from each cell alone, µΩ·cm": [36.3, 31.0, 39.9], "the same from η of 0.2 to 0.6 eV, µΩ·cm": 36.9, "the same for the perfect crystal, which should give zero, µΩ·cm": 0.3, "states at the Fermi level, per eV and atom": 0.42, "the perfect crystal's states there": 0.39}}, "the methods' range, as % of their mean": 4, "the resistivity over the number of defects for each 100 of all the sites, µΩ·cm": {"r²SCAN": 12, "PBEsol": 13, "LDA": 13}, "each element's rough share of the states at the Fermi level within the atoms' spheres, in r²SCAN, %": {"Ni": 83, "Al": 8, "Mo": 9}, "the relaxed cells, in PBEsol": {"density, g/cm³": 6.1, "the perfect crystal's density, g/cm³": 6.1, "swelling over the perfect crystal with as many sites, % by volume (unsure by 0.5 points or more)": 2.3, "the largest principal strain of any cell against the perfect crystal, at equal volumes, % (unsure by up to 2 points)": 0.5, "rms move of the atoms from their sites, Å": 0.06, "shortest and typical distance from an atom of the first element to the nearest of the second, Å": {"Mo–Mo": [2.46, 4.49], "Mo–Ni": [2.81, 2.87], "Mo–Al": [2.48, 2.54], "Ni–Ni": [2.76, 2.82], "Ni–Al": [2.39, 2.46], "Al–Al": [2.7, 2.83]}}, "the first cell": {"vectors, Å": [[0.001, -11.489, 5.766], [2.888, -5.741, -11.523], [14.434, 2.87, 2.879]], "atoms, Å": [["Al", 4.19, -10.18, -7.34], ["Al", 4.33, -15.75, -4.33], ["Al", 4.29, -12.94, -4.26], ["Al", 4.32, -12.94, -1.41], ["Al", 4.16, -10.08, -4.14], ["Al", 4.31, -10.06, -1.41], ["Al", 4.3, -10.01, 1.39], ["Al", 4.31, -9.99, 4.34], ["Al", 4.32, -7.1, -7.21], ["Al", 4.29, -7.19, -4.25], ["Al", 4.32, -7.18, -1.44], ["Al", 4.35, -7.18, 1.4], ["Al", 4.38, -7.17, 4.27], ["Al", 4.33, -4.3, -7.18], ["Al", 4.33, -4.31, -4.29], ["Al", 4.33, -4.32, -1.44], ["Al", 4.34, -4.33, 1.4], ["Al", 7.37, -10.07, -7.37], ["Al", 4.3, -12.95, 1.43], ["Al", 4.31, -1.45, -1.42], ["Al", 4.31, -1.45, 1.39], ["Al", 7.21, -15.74, -4.36], ["Al", 7.27, -12.92, -4.25], ["Al", 7.24, -12.94, -1.41], ["Al", 7.39, -10.06, -4.14], ["Al", 7.25, -10.06, -1.42], ["Al", 7.27, -10.01, 1.39], ["Al", 7.26, -10.0, 4.34], ["Al", 7.22, -7.21, -7.2], ["Al", 7.25, -7.19, -4.29], ["Al", 7.25, -7.18, -1.46], ["Al", 7.25, -7.19, 1.39], ["Al", 7.24, -7.16, 4.3], ["Al", 10.14, -12.91, -4.31], ["Al", 7.2, -4.3, -7.15], ["Al", 7.24, -4.33, -4.31], ["Al", 7.26, -4.32, -1.46], ["Al", 7.26, -4.33, 1.39], ["Al", 7.24, -4.32, 4.3], ["Al", 7.27, -12.96, 1.42], ["Al", 7.27, -1.46, -1.44], ["Al", 7.27, -1.46, 1.38], ["Al", 10.15, -7.22, -7.18], ["Al", 7.26, -10.01, 7.17], ["Al", 10.15, -12.94, -1.41], ["Al", 10.14, -10.06, -4.3], ["Al", 10.15, -10.06, -1.42], ["Al", 10.12, -10.04, 1.44], ["Al", 10.11, -10.02, 4.33], ["Al", 10.13, -7.2, -4.32], ["Al", 10.14, -7.18, -1.43], ["Al", 10.12, -7.18, 1.43], ["Al", 10.1, -7.17, 4.32], ["Al", 12.99, -12.9, -4.32], ["Al", 10.15, -4.29, -7.17], ["Al", 10.13, -4.33, -4.32], ["Al", 10.12, -4.33, -1.44], ["Al", 10.1, -4.33, 1.42], ["Al", 10.08, -4.33, 4.31], ["Al", 10.12, -1.44, -4.31], ["Al", 10.11, -1.44, -1.44], ["Al", 10.1, -1.44, 1.43], ["Al", 12.98, -7.2, -7.22], ["Al", 10.1, 1.47, 1.43], ["Al", 12.99, -12.91, -1.43], ["Al", 12.98, -10.05, -4.32], ["Al", 13.0, -10.04, -1.44], ["Al", 12.98, -10.05, 1.47], ["Al", 12.98, -10.03, 4.35], ["Al", 13.0, -7.21, -4.32], ["Al", 13.0, -7.2, -1.42], ["Al", 12.98, -7.2, 1.46], ["Al", 12.98, -7.18, 4.33], ["Al", 12.97, -7.16, 7.19], ["Al", 12.99, -4.29, -7.21], ["Al", 12.98, -4.34, -4.34], ["Al", 12.96, -4.35, -1.39], ["Al", 12.97, -4.33, 1.44], ["Al", 12.95, -4.34, 4.28], ["Al", 15.85, -10.05, -4.33], ["Al", 12.95, -1.39, -4.32], ["Al", 12.94, -1.39, -1.38], ["Al", 12.95, -1.43, 1.44], ["Al", 12.92, -1.47, 4.24], ["Al", 12.97, 1.47, 1.44], ["Al", 15.82, -4.25, -7.26], ["Al", 15.87, -12.9, -1.44], ["Al", 15.85, -10.06, -1.42], ["Al", 15.85, -10.08, 1.48], ["Al", 1.43, -12.92, 1.48], ["Al", 15.83, -7.22, -4.31], ["Al", 15.85, -7.2, -1.41], ["Al", 1.41, -10.07, -1.4], ["Al", 1.42, -10.04, 1.44], ["Al", 1.43, -10.01, 4.31], ["Al", 15.87, -4.29, -4.32], ["Al", 15.89, -4.35, -1.39], ["Al", 1.42, -7.18, -1.42], ["Al", 1.42, -7.19, 1.41], ["Al", 4.29, -12.93, -7.24], ["Al", 15.9, -1.4, -4.34], ["Al", 1.45, -4.26, -4.25], ["Al", 1.43, -4.31, -1.42], ["Al", 1.45, -4.35, 1.37], ["Al", 1.44, -1.41, -1.44], ["Al", 4.36, -7.12, -10.15], ["Ni", 14.34, -2.93, 5.65], ["Ni", 14.43, -8.56, 8.61], ["Ni", 2.86, -14.35, -5.77], ["Ni", 2.87, -14.38, -2.85], ["Ni", 2.86, -11.54, -5.71], ["Ni", 2.8, -11.54, -2.79], ["Ni", 2.85, -11.49, 0.01], ["Ni", 2.86, -11.46, 2.88], ["Ni", 2.89, -8.64, -5.75], ["Ni", 2.81, -8.61, -2.82], ["Ni", 2.87, -8.62, 0.0], ["Ni", 2.87, -8.59, 2.86], ["Ni", 2.93, -5.69, -8.69], ["Ni", 2.89, -5.71, -5.7], ["Ni", 2.88, -5.75, -2.84], ["Ni", 2.88, -5.76, 0.01], ["Ni", 2.91, -5.8, 2.84], ["Ni", 2.9, -2.86, -5.73], ["Ni", 2.86, -2.88, -2.86], ["Ni", 2.91, -2.87, -0.02], ["Ni", 2.85, 0.07, -0.02], ["Ni", 5.79, -14.29, -5.77], ["Ni", 5.77, -14.35, -2.85], ["Ni", 5.77, -11.51, -2.81], ["Ni", 5.78, -11.49, -0.04], ["Ni", 5.76, -8.62, -8.67], ["Ni", 5.78, -8.62, -2.85], ["Ni", 5.79, -8.6, -0.06], ["Ni", 5.8, -8.57, 2.85], ["Ni", 5.8, -8.56, 5.76], ["Ni", 5.77, -5.69, -8.67], ["Ni", 5.71, -5.79, -5.71], ["Ni", 5.78, -5.72, -2.86], ["Ni", 5.8, -5.75, -0.04], ["Ni", 5.85, -5.77, 2.78], ["Ni", 5.78, -2.91, -5.75], ["Ni", 5.79, -2.9, -2.87], ["Ni", 5.8, -2.91, -0.04], ["Ni", 5.83, -2.89, 2.79], ["Ni", 5.79, 0.02, -0.02], ["Ni", 8.69, -14.33, -2.86], ["Ni", 8.69, -11.5, -5.75], ["Ni", 8.75, -11.54, -2.8], ["Ni", 8.72, -11.49, 0.0], ["Ni", 8.7, -11.47, 2.87], ["Ni", 8.68, -8.65, -5.73], ["Ni", 8.75, -8.61, -2.81], ["Ni", 8.7, -8.62, -0.01], ["Ni", 8.69, -8.59, 2.87], ["Ni", 8.66, -8.59, 5.76], ["Ni", 8.69, -5.75, -5.74], ["Ni", 8.69, -5.77, -2.92], ["Ni", 8.69, -5.76, -0.03], ["Ni", 8.68, -5.76, 2.85], ["Ni", 8.68, -2.87, -5.73], ["Ni", 8.74, -2.91, -2.88], ["Ni", 8.68, -2.88, -0.02], ["Ni", 8.69, -2.9, 2.85], ["Ni", 8.71, 0.02, -0.01], ["Ni", 11.58, -14.33, -2.88], ["Ni", 11.53, -11.49, -5.77], ["Ni", 11.57, -11.49, -2.86], ["Ni", 11.57, -11.49, 0.02], ["Ni", 11.5, -11.45, 2.9], ["Ni", 11.53, -8.63, -5.77], ["Ni", 11.56, -8.61, -2.87], ["Ni", 11.57, -8.62, 0.02], ["Ni", 11.54, -8.6, 2.89], ["Ni", 11.54, -8.59, 5.77], ["Ni", 11.58, -5.73, -8.66], ["Ni", 11.62, -5.76, -5.74], ["Ni", 11.56, -5.78, -2.88], ["Ni", 11.56, -5.76, 0.0], ["Ni", 11.53, -5.76, 2.87], ["Ni", 11.53, -5.74, 5.76], ["Ni", 11.54, -2.87, -5.76], ["Ni", 11.54, -2.89, -2.87], ["Ni", 11.52, -2.88, 0.02], ["Ni", 11.52, -2.9, 2.86], ["Ni", 11.53, 0.03, 0.01], ["Ni", 11.47, 0.01, 2.84], ["Ni", 14.42, -14.32, -2.85], ["Ni", 14.42, -11.48, -2.88], ["Ni", 14.41, -11.47, 0.0], ["Ni", 14.41, -11.46, 2.93], ["Ni", 14.4, -8.65, -5.79], ["Ni", 14.45, -8.6, -2.88], ["Ni", 14.42, -8.64, 0.04], ["Ni", 14.41, -8.66, 2.91], ["Ni", 14.45, -8.58, 5.78], ["Ni", 14.4, -5.77, -5.8], ["Ni", 14.43, -5.78, -2.85], ["Ni", 14.42, -5.78, 0.05], ["Ni", 14.41, -5.77, 2.88], ["Ni", 14.41, -5.7, 5.74], ["Ni", 14.4, -2.83, -5.77], ["Ni", 14.41, -2.87, 0.04], ["Ni", 14.39, -2.89, 2.82], ["Ni", 14.41, 0.03, 0.08], ["Ni", 14.41, 0.02, 2.84], ["Mo", 2.85, -8.6, -8.7], ["Mo", 5.79, -11.33, -5.73], ["Mo", 5.79, -11.47, 2.86], ["Mo", 5.75, -8.82, -5.76], ["Mo", 8.68, -5.74, -8.66], ["Mo", 14.42, -2.86, -2.85]]}, "run_times": ["relaxations with the learned potential PET-MAD, and not DFT, 4 runs (212 atoms): 31 to 39 s each on 4 vCPUs (AMD EPYC, Intel Xeon).", "PBEsol test for moments, in VASP, 4 runs (212 atoms): 1,260 to 2,066 s each on 32 vCPUs (AMD EPYC).", "PBEsol relaxation, in VASP, 4 runs (212 atoms): 535 to 2,941 s each on 32 vCPUs (AMD EPYC).", "r²SCAN single point with optical matrix elements, in VASP, 6 runs (212 atoms): 2,941 to 4,483 s each on 32 vCPUs (AMD EPYC, Intel Xeon).", "PBEsol single point with optical matrix elements, in VASP, 6 runs (212 atoms): 1,692 to 3,077 s each on 32 vCPUs (AMD EPYC).", "LDA single point with optical matrix elements, in VASP, 6 runs (212 atoms): 1,559 to 3,003 s each on 32 vCPUs (AMD EPYC)."]}